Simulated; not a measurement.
{"formula": "K2MoO2(P2O7)", "space_group": "C2/c", "property": "electric field gradients and quadrupole couplings", "method": {"name": "r²SCAN", "program": "dft", "known_error": "In our tests on 74 crystals, 83 quadrupole couplings of various elements lay typically 10% from the measured ones, and within 25% four times in five, though small ones can be far off."}, "notes": ["The gradients are for atoms at rest. Vzz is the tensor's principal value of largest size. A coupling is the size of eQVzz/h, for the isotope's tabulated quadrupole moment Q (Stone, IAEA, INDC(NDS)-0833, 2021). A site's number counts its element's sites in the structure's order.", "The remaining notes are on the crystal's structure and ground state.", "In a wide-gap oxide of Ti, V, Nb, Ta, Mo or W, the gap in r²SCAN is typically 0 to 15% below the measured edge of absorption, by our tests."], "caution": "Some of these results are doubtful; see the notes after them.", "values": {"sites": {"K1": {"Vzz_1e21_V_per_m2": -1.24, "asymmetry": 0.72, "Vzz_axis": "at 84° to its shortest bond (to O)", "isotope": "39K", "quadrupole_coupling_size_MHz": 1.81, "highest_NQR_line_MHz": 0.983}, "K2": {"Vzz_1e21_V_per_m2": 0.93, "asymmetry": 0.86, "Vzz_axis": "along b (towards a neighbouring O)", "isotope": "39K", "quadrupole_coupling_size_MHz": 1.35, "highest_NQR_line_MHz": 0.754}, "Mo": {"Vzz_1e21_V_per_m2": 10.4, "asymmetry": 0.61, "isotope": "95Mo", "quadrupole_coupling_size_MHz": 5.55, "highest_NQR_line_MHz": 1.56}, "P1": {"Vzz_1e21_V_per_m2": -5.45, "asymmetry": 0.94}, "P2": {"Vzz_1e21_V_per_m2": -5.68, "asymmetry": 0.98}, "O1": {"Vzz_1e21_V_per_m2": 7.31, "asymmetry": 0.1, "isotope": "17O", "quadrupole_coupling_size_MHz": 4.52, "highest_NQR_line_MHz": 1.35}, "O2": {"Vzz_1e21_V_per_m2": 9.16, "asymmetry": 0.24, "isotope": "17O", "quadrupole_coupling_size_MHz": 5.67, "highest_NQR_line_MHz": 1.68}, "O3": {"Vzz_1e21_V_per_m2": 8.84, "asymmetry": 0.18, "isotope": "17O", "quadrupole_coupling_size_MHz": 5.47, "highest_NQR_line_MHz": 1.63}, "O4": {"Vzz_1e21_V_per_m2": 9.84, "asymmetry": 0.28, "isotope": "17O", "quadrupole_coupling_size_MHz": 6.09, "highest_NQR_line_MHz": 1.8}, "O5": {"Vzz_1e21_V_per_m2": 9.82, "asymmetry": 0.31, "isotope": "17O", "quadrupole_coupling_size_MHz": 6.08, "highest_NQR_line_MHz": 1.79}, "O6": {"Vzz_1e21_V_per_m2": 12.8, "asymmetry": 0.44, "isotope": "17O", "quadrupole_coupling_size_MHz": 7.9, "highest_NQR_line_MHz": 2.29}, "O7": {"Vzz_1e21_V_per_m2": 6.63, "asymmetry": 0.11, "isotope": "17O", "quadrupole_coupling_size_MHz": 4.1, "highest_NQR_line_MHz": 1.23}, "O8": {"Vzz_1e21_V_per_m2": 7.67, "asymmetry": 0.05, "isotope": "17O", "quadrupole_coupling_size_MHz": 4.75, "highest_NQR_line_MHz": 1.42}, "O9": {"Vzz_1e21_V_per_m2": 6.06, "asymmetry": 0.34, "isotope": "17O", "quadrupole_coupling_size_MHz": 3.75, "highest_NQR_line_MHz": 1.1}}}, "structure": {"cell": {"a": 13.75, "b": 8.017, "c": 15.513, "beta": 98.81}, "sites": [["K", "8f", 0.1431, 0.0838, 0.4755], ["K", "8f", 0.1458, 0.1634, 0.7381], ["Mo", "8f", 0.1155, 0.3546, 0.136], ["P", "8f", 0.0375, 0.3018, 0.9237], ["P", "8f", 0.1289, 0.4182, 0.3448], ["O", "8f", 0.0267, 0.1493, 0.8681], ["O", "8f", 0.0369, 0.3201, 0.3552], ["O", "8f", 0.0533, 0.4113, 0.5824], ["O", "8f", 0.0723, 0.2496, 0.0198], ["O", "8f", 0.1227, 0.4823, 0.2493], ["O", "8f", 0.1276, 0.4109, 0.8994], ["O", "8f", 0.148, 0.1719, 0.1884], ["O", "8f", 0.2229, 0.3327, 0.379], ["O", "8f", 0.2251, 0.4271, 0.1121]], "relaxed_in": "r²SCAN", "starting_structure": "a measured one from the Crystallography Open Database"}, "ground_state": {"method": "r²SCAN", "program": "dft", "energy_above_hull_meV_per_atom": 0, "magnetic_order": "none"}, "notes_on_the_results": {"notes": ["Where the asymmetry is near 1, Vzz's sign and axis say little."]}, "run_times": {"this_property": ["r²SCAN single point with electric field gradients (56 atoms, 50 k-points): 32 s on 16 vCPUs (AMD EPYC)."]}}